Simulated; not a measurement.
{"material": "amorphous SiO₂/largely crystalline HfO₂ with an oxide layer of 75% Nd and 25% Dy", "family": "dipole layers between amorphous silica and largely crystalline hafnia", "design": {"dopant": "Dy", "codopant": "Nd", "share": 75}, "added_cations_1e14_per_cm2": {"Dy": 1.81, "Nd": 5.44}, "method": "Learned potentials made this structure. NEP89 quenched the two films, and PET-MAD relaxed them, and then, with every mass set to 25 u, melted the middle of the stack at 5000 K, held it at 3200 K for 4.5 ps, cooled it to 1400 K in 9 ps and then to 100 K, and relaxed it. r²SCAN in our DFT code at 500 eV (PAW, Γ point, dipole correction) then relaxed it for up to 12 steps, towards 0.12 eV/Å. Atoms tagged 0 stayed where the potentials put them, and those tagged 2 moved as one body. The undoped stacks' and crystalline oxides' values were calculated beforehand in our DFT code, with the same PAW files. A threshold shift is the vacuum step of a blank, which is the same stack with a layer of HfO₂, less this stack's. The learned potential is poor for open 4f shells, so it melted Y in place of Dy, and only the DFT relaxation tells the two apart. There Dy is trivalent, with its 4f electrons held in the core, so their levels are left out of the gap. The learned potential is poor for open 4f shells, so it melted La in place of Nd, and only the DFT relaxation tells the two apart. There Nd is trivalent, with its 4f electrons held in the core, so their levels are left out of the gap.", "check_against_measurements": "This method missed its check: for six elements, differences between mean shifts were 0.32 V off, where 0.25 was allowed and predicting no change gives 0.44. That supports a large change's direction, and not its size. The other quantities are unchecked. Measured with Dy alone, in other stacks: about −0.25 V from a 1 nm cap, of which an unknown share reached the interface (Van Elshocht et al., Journal of Vacuum Science and Technology B 27, 209, 2009). No measured shift was compared for Nd.", "limits": "There is no silicon channel, gate metal or fixed charge, and the layer was put at the interface by hand. The potentials have no explicit long-range electrostatics. PET-MAD's energies favour large dipoles more than r²SCAN's do, so it probably exaggerates differences between layers. The slab's free faces can set its gap. The melt's height is fixed by an assumed volume for each oxide, which the added thickness mostly repeats.", "note": "This is one small glass. Its step scatters from glass to glass by 0.6 to 1.2 V, depending on the layer, so only the mean of many is a prediction. A state's shares are as our DFT code divides it among the atoms, and another division would give other shares.", "caution": "Some of these results are doubtful; see the notes after them.", "zero_of_the_shifts": "The blank only adds HfO₂ to HfO₂, which should shift nothing, yet its vacuum step lies 0.26 ± 0.05 V from that of the stack with no layer, for an unknown cause. So the zero of these shifts is unsure by about that much, and those from the blank were mostly more negative than the measured ones.", "threshold_shift_of_all_cells_V": {"mean": -0.584, "standard_error": 0.072, "cells": 128, "mean_from_the_stack_with_no_layer": -0.319}, "r2SCAN": {"vacuum_step_hafnia_less_silica_eV": -1.057, "slab_gap_eV": 4.196, "highest_filled_state_shares": {"O": 0.95, "Si": 0.03, "Hf": 0.02, "Nd": 0.0, "Dy": 0.01}, "lowest_empty_state_shares": {"O": 0.48, "Si": 0.04, "Hf": 0.01, "Nd": 0.46, "Dy": 0.0}, "threshold_shift_V": 0.26, "largest_force_left_eV_per_angstrom": 1.155, "dopants": {"Dy": {"effective_coordination_number": 5.75, "oxygen_bond_angstrom": 2.236, "share_of_its_oxygens_on_Si": 0.0, "share_of_its_oxygens_on_Hf": 0.83}, "Nd": {"effective_coordination_number": 5.06, "oxygen_bond_angstrom": 2.392, "share_of_its_oxygens_on_Si": 0.6, "share_of_its_oxygens_on_Hf": 0.4}}, "Si_O_Si_bridges": 42, "oxygens_on_one_Si": 12, "O_O_bonds": 0}, "structure_from_the_learned_potentials": {"cell_angstrom": [10.5, 10.5, 29.0], "elements": "O Si O O Si O O O Si O O O Si Si O O Si O O Si Si Si O O O O O O O Si Si O O Si O Si Si O Si O O O O O O O Si O O Si O Si O Si O Si O O O Si O O O Si O O Si Si O O O O O O Hf O O Hf O Hf O Hf O O Hf O O O O O O Hf O O Hf Hf O O Hf O Hf O O O O O O Hf Hf Hf O Hf O Hf Hf O Hf O O O O Hf O O O Hf Hf O O Hf O O O Hf O O Hf O O O Hf O O O Nd O O O O Dy O O Nd O O Dy O O Nd Nd Nd Nd O O", "tags": "11101001111001111000000001101101110011010000100011111010011010010000101122212222121121212211212111112211211111222112112211221221122212111222122111111111111111111111", "positions_angstrom": [[1.348, 9.387, 11.262], [0.092, 10.36, 11.003], [5.996, 6.191, 8.926], [5.727, 4.44, 7.156], [4.262, 6.97, 11.557], [9.86, 3.636, 5.757], [4.069, 10.345, 7.495], [7.493, 7.965, 10.298], [0.103, 0.492, 13.98], [6.895, 3.852, 9.551], [5.646, 7.505, 12.242], [3.89, 1.062, 5.153], [5.192, 7.603, 5.941], [5.282, 2.602, 13.026], [1.209, 4.474, 9.725], [3.257, 5.679, 8.834], [1.618, 5.878, 9.09], [2.062, 2.992, 5.505], [9.553, 6.292, 5.915], [6.739, 4.906, 8.314], [4.602, 10.347, 5.95], [10.162, 10.208, 6.382], [0.714, 2.523, 7.693], [4.682, 3.587, 5.068], [3.867, 2.398, 7.411], [7.883, 8.644, 12.845], [0.838, 1.94, 14.251], [0.279, 1.008, 5.585], [9.116, 2.573, 9.128], [8.499, 8.663, 9.234], [3.622, 2.554, 5.792], [1.356, 7.016, 10.247], [6.761, 6.674, 16.236], [6.81, 8.534, 11.678], [6.201, 0.14, 6.118], [4.479, 6.776, 8.784], [1.435, 7.808, 11.67], [0.52, 1.17, 10.122], [4.22, 1.172, 8.437], [3.248, 1.482, 9.66], [7.399, 4.626, 5.18], [4.439, 8.884, 5.243], [8.222, 4.952, 7.628], [5.248, 6.187, 5.146], [5.714, 1.068, 9.102], [1.017, 6.368, 7.622], [5.783, 4.693, 5.564], [9.318, 7.638, 8.25], [0.5, 7.404, 12.912], [7.98, 3.901, 13.187], [6.067, 9.968, 11.306], [6.102, 0.941, 10.664], [10.096, 0.418, 12.431], [8.778, 4.847, 6.081], [5.767, 1.356, 13.951], [7.301, 9.563, 6.62], [8.658, 9.953, 5.841], [9.356, 0.147, 14.938], [2.967, 7.638, 12.35], [10.303, 7.266, 7.006], [7.577, 1.559, 10.867], [10.142, 0.188, 7.937], [4.367, 7.405, 7.311], [8.069, 2.992, 10.283], [7.586, 9.566, 8.223], [0.325, 8.695, 6.352], [10.347, 1.604, 8.704], [0.586, 2.57, 6.077], [8.502, 3.822, 11.632], [6.732, 8.081, 6.218], [9.449, 9.551, 10.2], [4.267, 7.711, 10.073], [8.794, 9.421, 21.917], [5.294, 6.698, 22.116], [1.795, 8.172, 23.502], [2.131, 2.377, 18.977], [3.536, 1.776, 23.926], [0.041, 0.336, 22.396], [5.287, 4.169, 21.92], [0.041, 5.585, 22.403], [7.092, 8.039, 19.98], [5.296, 8.171, 23.507], [3.592, 5.012, 20.11], [3.786, 3.032, 13.392], [7.042, 0.334, 22.403], [3.892, 6.435, 16.256], [7.04, 1.774, 23.931], [7.039, 5.368, 20.232], [0.044, 9.467, 23.869], [1.792, 6.698, 22.114], [5.27, 7.619, 18.313], [8.843, 4.191, 19.821], [1.791, 1.448, 22.11], [8.79, 0.367, 18.445], [8.788, 2.921, 23.507], [1.809, 9.104, 19.74], [3.561, 10.459, 20.195], [8.46, 2.612, 14.075], [6.861, 1.21, 18.52], [10.186, 2.553, 17.106], [1.788, 2.92, 23.503], [7.047, 9.468, 23.879], [7.016, 9.517, 15.451], [3.72, 9.241, 15.196], [3.544, 7.028, 23.926], [1.701, 10.474, 18.17], [8.63, 7.994, 17.996], [3.499, 1.077, 18.27], [7.477, 0.875, 15.002], [1.633, 4.092, 19.811], [0.04, 1.773, 23.927], [3.542, 5.585, 22.401], [8.793, 6.698, 22.115], [5.249, 9.05, 19.859], [0.184, 1.333, 18.583], [8.791, 1.451, 22.114], [7.159, 6.663, 18.396], [6.919, 0.045, 20.255], [3.546, 9.47, 23.878], [0.045, 7.025, 23.93], [4.992, 2.241, 19.044], [8.811, 9.232, 19.735], [5.299, 9.418, 21.921], [5.292, 1.447, 22.117], [8.707, 5.271, 18.142], [8.795, 8.172, 23.504], [7.041, 5.583, 22.404], [0.042, 5.384, 20.254], [1.819, 5.197, 18.167], [3.541, 0.334, 22.4], [7.032, 4.216, 23.881], [1.798, 9.419, 21.916], [7.329, 2.882, 19.551], [5.288, 2.922, 23.506], [7.029, 1.842, 16.638], [0.097, 0.085, 20.292], [5.472, 4.005, 19.795], [8.782, 4.17, 21.923], [7.046, 7.024, 23.932], [1.788, 4.169, 21.92], [3.458, 6.494, 18.368], [0.034, 4.216, 23.877], [3.537, 4.219, 23.878], [10.35, 2.871, 19.868], [8.674, 7.647, 14.665], [4.076, 5.39, 11.523], [0.073, 6.64, 15.828], [3.582, 1.775, 16.478], [5.287, 10.25, 18.1], [5.348, 8.586, 16.31], [3.49, 7.864, 20.028], [1.248, 9.888, 14.313], [2.002, 7.726, 14.842], [5.179, 2.039, 11.495], [5.456, 5.022, 18.073], [0.045, 6.708, 18.033], [6.312, 3.867, 13.258], [2.029, 7.84, 17.97], [2.964, 3.46, 10.736], [5.459, 4.922, 15.755], [10.262, 3.716, 15.346], [3.148, 0.872, 14.521], [8.488, 5.167, 14.046], [0.038, 8.126, 19.787]]}, "structure_after_r2SCAN": {"cell_angstrom": [10.5, 10.5, 29.0], "elements": "O Si O O Si O O O Si O O O Si Si O O Si O O Si Si Si O O O O O O O Si Si O O Si O Si Si O Si O O O O O O O Si O O Si O Si O Si O Si O O O Si O O O Si O O Si Si O O O O O O Hf O O Hf O Hf O Hf O O Hf O O O O O O Hf O O Hf Hf O O Hf O Hf O O O O O O Hf Hf Hf O Hf O Hf Hf O Hf O O O O Hf O O O Hf Hf O O Hf O O O Hf O O Hf O O O Hf O O O Nd O O O O Dy O O Nd O O Dy O O Nd Nd Nd Nd O O", "tags": "11101001111001111000000001101101110011010000100011111010011010010000101122212222121121212211212111112211211111222112112211221221122212111222122111111111111111111111", "positions_angstrom": [[1.357, 9.461, 11.156], [0.039, 10.39, 11.022], [5.984, 6.175, 8.94], [5.727, 4.44, 7.156], [4.282, 7.053, 11.539], [9.86, 3.636, 5.757], [4.069, 10.345, 7.495], [7.496, 7.918, 10.272], [0.365, 0.634, 13.932], [6.859, 3.82, 9.515], [5.644, 7.605, 12.256], [3.89, 1.062, 5.153], [5.192, 7.603, 5.941], [5.592, 2.614, 12.796], [1.25, 4.477, 9.743], [3.259, 5.671, 8.863], [1.598, 5.889, 9.09], [2.062, 2.992, 5.505], [9.553, 6.292, 5.915], [6.739, 4.906, 8.314], [4.602, 10.347, 5.95], [10.162, 10.208, 6.382], [0.714, 2.523, 7.693], [4.682, 3.587, 5.068], [3.867, 2.398, 7.411], [7.922, 8.796, 12.759], [1.189, 2.051, 13.993], [0.279, 1.008, 5.585], [9.014, 2.5, 8.875], [8.494, 8.658, 9.228], [3.622, 2.554, 5.792], [1.334, 7.057, 10.203], [6.874, 6.369, 15.496], [6.835, 8.575, 11.628], [6.201, 0.14, 6.118], [4.479, 6.776, 8.784], [1.419, 7.889, 11.601], [0.407, 1.238, 10.172], [4.22, 1.172, 8.437], [3.235, 1.419, 9.658], [7.399, 4.626, 5.18], [4.439, 8.884, 5.243], [8.222, 4.952, 7.628], [5.248, 6.187, 5.146], [5.755, 1.1, 8.982], [1.017, 6.368, 7.622], [5.783, 4.693, 5.564], [9.318, 7.638, 8.25], [0.45, 7.534, 12.822], [8.311, 3.867, 12.859], [6.056, 9.96, 11.14], [6.146, 0.937, 10.529], [10.079, 0.391, 12.491], [8.778, 4.847, 6.081], [6.103, 1.296, 13.562], [7.301, 9.563, 6.62], [8.658, 9.953, 5.841], [9.769, 0.514, 15.104], [2.941, 7.681, 12.284], [10.303, 7.266, 7.006], [7.618, 1.55, 10.791], [10.142, 0.188, 7.937], [4.367, 7.405, 7.311], [8.098, 2.949, 10.104], [7.586, 9.566, 8.223], [0.325, 8.695, 6.352], [10.347, 1.604, 8.704], [0.586, 2.57, 6.077], [8.783, 3.802, 11.304], [6.732, 8.081, 6.218], [9.412, 9.561, 10.215], [4.272, 7.753, 10.042], [8.94, 9.015, 21.176], [5.441, 6.293, 21.375], [1.941, 7.767, 22.761], [2.226, 2.048, 18.163], [3.682, 1.371, 23.184], [0.187, -0.07, 21.654], [5.434, 3.763, 21.178], [0.187, 5.179, 21.662], [7.234, 7.662, 19.234], [5.443, 7.766, 22.765], [3.725, 4.665, 19.429], [4.218, 3.203, 13.408], [7.188, -0.071, 21.662], [3.878, 6.302, 15.563], [7.186, 1.368, 23.19], [7.21, 4.985, 19.448], [0.191, 9.062, 23.128], [1.938, 6.292, 21.373], [5.4, 7.318, 17.573], [9.074, 3.664, 18.933], [1.937, 1.043, 21.369], [8.906, 0.063, 17.822], [8.935, 2.515, 22.766], [1.936, 8.794, 19.019], [3.682, 10.095, 19.473], [8.753, 2.599, 13.751], [6.963, 0.866, 17.854], [9.99, 2.71, 17.138], [1.935, 2.514, 22.762], [7.194, 9.062, 23.138], [7.36, 9.484, 15.238], [3.903, 9.247, 14.83], [3.69, 6.622, 23.184], [1.818, 10.16, 17.449], [8.791, 7.652, 17.246], [3.639, 0.741, 17.563], [7.846, 0.762, 14.623], [1.784, 3.704, 19.101], [0.187, 1.368, 23.186], [3.688, 5.179, 21.66], [8.94, 6.293, 21.374], [5.388, 8.701, 19.128], [0.286, 1.017, 17.987], [8.937, 1.046, 21.372], [7.287, 6.297, 17.655], [7.046, -0.361, 19.546], [3.693, 9.065, 23.136], [0.192, 6.62, 23.189], [5.095, 1.876, 18.435], [8.918, 8.875, 19.003], [5.446, 9.013, 21.18], [5.438, 1.042, 21.376], [8.82, 4.985, 17.359], [8.942, 7.766, 22.762], [7.188, 5.178, 21.663], [0.164, 4.974, 19.474], [1.987, 4.874, 17.476], [3.688, -0.071, 21.659], [7.178, 3.811, 23.139], [1.944, 9.014, 21.175], [7.434, 2.503, 18.925], [5.435, 2.517, 22.764], [7.171, 1.793, 16.107], [0.271, -0.286, 19.56], [5.627, 3.664, 19.08], [8.929, 3.765, 21.181], [7.192, 6.619, 23.19], [1.935, 3.764, 21.179], [3.599, 6.172, 17.704], [0.18, 3.811, 23.135], [3.684, 3.814, 23.136], [10.592, 2.398, 19.487], [8.862, 7.358, 14.353], [4.166, 5.47, 11.515], [0.273, 6.323, 15.35], [3.866, 1.569, 15.866], [5.414, 9.934, 17.415], [5.622, 8.356, 15.617], [3.615, 7.51, 19.312], [1.472, 9.974, 14.115], [2.109, 7.788, 14.723], [5.206, 2.071, 11.298], [5.45, 4.728, 17.367], [0.178, 6.341, 17.545], [6.647, 3.874, 12.914], [2.12, 7.544, 17.273], [3.188, 3.601, 10.479], [5.275, 4.668, 15.069], [10.36, 3.736, 15.142], [3.425, 0.785, 13.924], [8.899, 5.136, 13.624], [0.165, 7.794, 19.155]]}, "notes_on_the_results": {"known_limit": "Where our DFT code holds a lanthanide's 4f shell in the core, it uses pslibrary's PAW files with an added f projector. That projector was set by agreement with VASP, so a repeat in VASP isn't wholly independent. "}, "run_times": ["melt and quench of 2 cells with the learned potential PET-MAD, 64 runs (164 atoms): 2,217 to 6,336 s each on 4 vCPUs (AMD EPYC, Intel Xeon).", "r²SCAN relaxation in our DFT code, 128 runs (164 atoms): 153 to 1,060 s each on 16 vCPUs (AMD EPYC, Intel Xeon).", "HSE06 single point in our DFT code, 4 runs (164 atoms): 430 to 1,171 s each on 16 vCPUs (AMD EPYC, Intel Xeon)."]}